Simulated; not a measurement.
{"formula": "CeRu2Al10", "space_group": "Cmcm", "property": "plasma frequency and Fermi velocity", "method": {"name": "r²SCAN", "program": "The DFT code and BoltzTraP2 26.3.1", "known_error": "In our tests on 28 metals, its plasma frequencies missed the measured ones by 13% in the median and were mostly too high, most of all in the magnets Fe and FeSn, at 1.7 and 2.6 times the measured."}, "notes": ["BoltzTraP2 interpolated the bands from 531 irreducible k-points. The sums over the Fermi surface are at 300 K, without spin–orbit coupling, averaged over magnetic domains. The plasma frequency is Drude's, unscreened. All electrons are taken to have one mean free path λ, which isn't calculated. Correlations that make electrons heavier are left out.", "These are the figures of the magnetic order that is given, and can change much with that order.", "Where Ce's 4f states lie at the Fermi level, their correlation can make the real velocity and plasma frequency far lower.", "The remaining notes are on the crystal's structure and ground state.", "r²SCAN leaves the 4f electron of trivalent Ce at the Fermi level, which can make an insulator a metal. A partly filled 4f shell has several states in r²SCAN, and a calculation can end in one that is up to 0.1 eV per atom above the lowest.", "r²SCAN can give a metal moments that are too large, or that the real one lacks, and can choose the wrong order."], "structure": {"cell": {"a": 9.054, "b": 10.264, "c": 9.118}, "sites": [["Ce", "4c", 0, 0.1228, 0.25], ["Ru", "8d", 0.25, 0.25, 0], ["Al", "8e", 0.2276, 0, 0], ["Al", "8f", 0, 0.1611, 0.601], ["Al", "8f", 0, 0.3776, 0.0517], ["Al", "8g", 0.1488, 0.6299, 0.25], ["Al", "8g", 0.2276, 0.3647, 0.25]], "relaxed_in": "r²SCAN", "starting_structure": "a measured one from the Crystallography Open Database"}, "values": {"plasma_frequency_eV": 1.25, "rms_fermi_velocity_1e5_m_per_s": 2.02, "resistivity_times_mean_free_path_1e-16_ohm_m2": 71.4, "lowest_plasma_frequency_eV": 1.17, "highest_plasma_frequency_eV": 1.34, "resistivity_times_mean_free_path_along_best_axis_1e-16_ohm_m2": 63.4, "resistivity_times_mean_free_path_along_worst_axis_1e-16_ohm_m2": 78.7}, "ground_state": {"method": "r²SCAN", "program": "dft", "energy_above_hull_meV_per_atom": 0, "magnetic_order": "antiferromagnetic"}, "notes_on_the_results": {"notes": ["The plasma frequency is 1.34 eV along c, 1.25 along a and 1.17 along b, with a root mean square of 1.25. On their own k-mesh, these sums have 0.24 states per eV and atom at the Fermi level.", "The resistivity times λ is 63.4 × 10⁻¹⁶ Ω m² along c, 74.0 along a and 78.7 along b, with a harmonic mean of 71.4."]}, "run_times": {"this_property": ["r²SCAN single point with band energies, with its SCF unconverged, 11 runs (52 atoms, 128 k-points, spin-polarised): from 13 min to 24 min (both of those: bands at 160 k-points) on 16 vCPUs (AMD EPYC), summing to 3.1 h.", "r²SCAN single point with band energies, 11 runs (52 atoms, 128 k-points, spin-polarised): from 11 min to 39 min (both of those: bands at 160 k-points) on 32 vCPUs, summing to 5.0 h.", "BoltzTraP2, band interpolation and Boltzmann transport, 4 runs (52 atoms): from 3 s (28 bands, 78 irreducible k-points) to 6 s (28 bands, 531 irreducible k-points) on 4 vCPUs, summing to 16 s.", "Together these used 211 vCPU-hours."]}}